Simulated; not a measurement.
{"film": "Al3Ti", "face": "Al₃Ti(110)", "precursor": "Ti(CH3)Cl3", "co_reactants": ["Al(CH3)2Cl", "H2"], "about": "A calculated cycle of thermal atomic layer deposition (ALD), in growth on one face of the film itself, so it says nothing of nucleation on another material. Its values are calculated, and use a measurement only where they say so. The precursor and the process may never have been tried, and volatility wasn't calculated. * marks an adsorbed species, (g) a gas and (s) a solid. Formulas show which atoms are joined, and no multiple bonds.", "caveat": "In rev-vdW-DF2's tests of this slab with Cl, CO and an adatom, a finer k-mesh than the energies' moved an energy of adsorption by up to 0.03 eV (1.9%), a wider cell (where the site was the same) by 0.007 eV (0.5%), and more held layers by 0.07 eV (4.5%), where the percentages are of those energies' mean size.", "series": ["Thermal ALD on Al₃Ti(110) with Al(CH3)2Cl and then H2, in which the metal's precursor changes", "Thermal ALD on Al₃Ti(110) from Ti(CH3)Cl3, in which the co-reactant changes", "Thermal ALD from Ti(CH3)Cl3 and Al(CH3)2Cl and then H2, in which the film or its face changes"], "conditions": "Single Al(CH3)2Cl units are in equilibrium with larger molecules, which are taken to land as such units with no barrier.", "method": {"slab": "The slab was cut from the crystal at rev-vdW-DF2's lattice (a = 3.833, c = 8.610 Å), and is 8.1 Å thick, with its lowest 57% of atoms held and Al outermost. In rev-vdW-DF2 it had the lowest surface energy of 23 endings of 9 low-index faces that aren't polar, each in its smallest cell, at chemical potentials midway between those of the film's equilibria with its two neighbouring solids.", "dft": "Plane-wave PAW DFT in our DFT code. Each adsorbed fragment and each step was calculated alone on a slab about 11 to 14 Å wide. Learned potentials proposed poses and paths, and rev-vdW-DF2 gave the structures and the adsorbates' harmonic vibrations. r²SCAN+rVV10, optB88-vdW and RPBE are single points on those. optB88-vdW is close kin to rev-vdW-DF2, so their agreement shows little. RPBE has no dispersion, and can leave a molecule unbound on those structures, which acts as a false barrier to its landing, so its kinetics means little for bulky precursors.", "network": "The steps were listed by rule: the loss of each ligand, the scissions of small fragments, chosen transfers of H and of ligands, and the ways to volatile products. A step outside that list may be faster. A metal complex or silane that any of our cycles doses is taken only in the pose in which it lands, even where a step makes it on the face. Some have a form that is lower by 0.2 to about 2 eV, so such a step can be far too slow. No step here joins C* to C2*, which can matter. The co-reactant by itself runs on all this cycle's steps, which depend on the precursor's ligands, so its own deposit, and whether growth counts as self-limited, can differ greatly between cycles on one face.", "rates": "Harmonic transition-state theory, on the adsorbates' own modes less a saddle's lowest, with those under 50 cm⁻¹ raised to that, and ideal gases with their full entropy. There's no tunnelling, and equivalent paths count once. Diffusion and a molecule's landing in its adsorbed state are assumed to have no barrier. An atom joins or leaves a solid, with no barrier, as a bare adatom. On a flat face a lone one usually lies well above the solid, so the last ligand may leave more easily at a real step or island. A metal atom can also do so with one of the face's O, as at a kink, and in a further run with one halogen. Either can give etching, which may or may not be real. Where DFT's layers of a compound film's own elements, or of Al or Zn, gather into islands, atoms also pass straight between those and the solids, which can speed etching as well as growth, though a step's values are a lone adatom's. Other atoms first have to leave theirs.", "simulation": "Our own mean-field rate equations, with 15 sites a nm² and nothing fitted to measurements, ran from the clean face for up to 100 cycles. Residues can go on building up for thousands, so even a growth that isn't marked as still changing may later fall, or stop. By-products never return, one with a metal, Si or B but no C or H leaves no faster than its vapour pressure in that functional allows (where it isn't also a reactant, and the calculated solids and 100 Pa of O2 can make it up; RPBE's is often many powers of ten above the others', and can give false etching), and the face keeps its structure. In a cycle, residues stay on top and block the face, and a solid that their chemical potentials favour is only noted. The precursor was also run by itself, on the steps that all its cycles on this face share, and once more with its metal's carbides, nitrides, oxides and phosphides free to grow and one atomic layer of the film within reach. Any carbon of its own can also become graphite, with no barrier, in a third such run, and in no other. In those three its own O, and its N except on a nitride, are crowded as its other fragments are. No other solid has a surface of its own, so the model can miss the growth of an oxide that ends a real window. The cycles ended sooner only where they repeated exactly, or were very slow to integrate. Any others are marked as still changing if their deposit varied by over 5% plus 0.005 atoms a nm² in the last 30, unless they swing. A swing's mean can depend on the time steps. The metal and each calculated compound of the film's two elements can grow, with no barrier to nucleation or to mixing, though a bare metal atom reaches a compound only through its pure solid, and one atomic layer of the earlier film can react in each cycle, or in the whole of a reactant's run by itself. Many windows rest on that depth. Bare foreign adatoms that are under 1e-20 a site name no solid, unless the face also holds islands of them, or bare carbon chains.", "crowding": "A fragment's binding weakens as in DFT's layers of it, or of one with the same two or more atoms other than H, and steeply beyond the densest, which a small cell can make too sharp for a large ligand. Any other, and NH3, is raised by the layer's spreading pressure times its van der Waals footprint, and if it's volatile by at most its binding. Any attraction in DFT's layers is left out, unless single atoms gather into islands. A gas with a calculated vapour pressure counts as volatile above 1e-4 Pa, a sharp switch that can itself start or stop the growth. Only this cycle's own layers lend their curves, so another cycle on this face may crowd the same fragment differently. A molecule that may lie on top of the layer takes almost no room, so one that evaporates slowly can pile up past a layer. A metal complex's saddle is raised as its reactants are, and any other by the mean of its two sides. There are no hydrogen bonds between unlike species, so NH3 and H2O are hindered too much. In 5678 of our rev-vdW-DF2 calculations of a fragment or a saddle in a layer of another, made after this rule was chosen, the mean rise was 0.52 eV, and 0.80 eV by this rule, whose mean error was 0.50 eV (77% of the rises' mean size). 40% of those layers were of O, CO, Cl or F, and 75% on pure metals. A full layer can jam, since a step's products need their whole size in it, which can give a false lack of growth. Growth can be very sensitive to those sizes: making one residue 7% smaller cut one cycle's a hundredfold, and giving fragments that differ only in H their own sizes, in place of one, moved some onsets by over 200 K, in several functionals alike. The model also assumes that H crowds only H, that bare metal atoms crowd only each other, that a co-reactant's own O, N, halogen, Si, B, Al or Zn species crowd only each other (but for O beside a halide or oxide precursor), and that all the rest crowd each other. In DFT's layers those groups do crowd each other. The assumption stands in for a real layer's defects and for reactions on top of it, so the groups' amounts can add up to more than a real face holds. One further run has a single group."}, "checks_against_measurements": ["This model missed our pass mark against published processes (70% of each outcome right, and temperatures within 50 K, better than guessing their median and 75% in order). So did an earlier version, whose cases guided its changes. It ran at its own doses, on flat faces, and is fitted to no case, but wasn't built blind to any. Growth counted, self-limited or not, at any temperature that the paper tried, unless one foreign solid stayed favoured. The figures are rev-vdW-DF2's. Its new cases are too few for a pass. Of 6 processes that grew the metal, it grew it in 3, but all of those are just old cases with one more dose. In 6 that grew an oxide or a nitride, it grew no metal, but nothing else either. For 7 precursors, its temperatures of decomposition were a mean 219 K from the published ones (42% of the absolute temperature; +162 K with its sign), or 120 K (23%; +40 K) if their carbon can become graphite, against 85 K for guessing their median. Many of the published ones are only upper bounds, and one is disputed. On the old cases, which are no test of the changes, it grew the metal in 19 of the 24 that did (RPBE in 4, and rev-vdW-DF2 in 2 if every adsorbate crowds every other), and wrongly in 3 of the 11 that didn't. It was off by 78 K (16%; +58 K) in 18 lowest reported temperatures of growth, against 47 K for guessing, and by 267 K (50%; +255 K) in 8 of decomposition, or 126 K (24%; +37 K) with graphite, against 86 K. Temperatures outside 50 to 650 °C count as those ends, and without graphite 9 of the 15 precursors didn't decompose below 650 °C. Most of the processes that grew the metal burn the ligands of Ru, Rh or Ir, and none confirms the model's growth from a chloride, or of a silicide or an aluminide.", "Against the tabulated enthalpies of 26 whole reactions of 12 precursors (halides, carbonyls and RuO₄), for each molecule of precursor, the mean absolute error was 1.57 eV (47% of the mean size) in rev-vdW-DF2, 1.59 (47%) in r²SCAN+rVV10, 1.94 (57%) in optB88-vdW and 1.76 (52%) in RPBE. Every one was too far uphill in every method, so the methods' spread doesn't show this error. VASP repeated three of them in all but RPBE, and was a further 0.05 to 0.36 eV uphill (2% to 13% of the error). In rev-vdW-DF2, 93 differences between them of over 0.3 eV (5.1 on average) were 15% off, and 95% had the right sign. So rev-vdW-DF2 missed our pass mark (0.5 eV and 15%). For 3 that burn two precursors' ligands, the mean absolute error was 5.53 eV (8.9% of the mean size) in rev-vdW-DF2, 4.46 (7.1%) in r²SCAN+rVV10, 5.67 (9.1%) in optB88-vdW and 4.88 (7.8%) in RPBE. So rev-vdW-DF2 missed our pass mark (the same).", "Against 15 barriers of small molecules on Ru, Rh, Ir and NiAl, derived from measurements (three are those of functionals that match molecular beams, one of them RPBE), the mean absolute error was 0.41 eV (46% of the mean size) in rev-vdW-DF2, 0.50 (55%) in r²SCAN+rVV10, 0.35 (39%) in optB88-vdW and 0.16 (18%) in RPBE. On average rev-vdW-DF2 put the 7 from the gas 0.56 eV (77%) too low, the 5 splittings on the surface 0.29 eV (31%) too low and the 3 recombinations 0.28 eV (22%) too high. In rev-vdW-DF2, 29 differences between them of over 0.2 eV (0.87 on average) were 58% off, and 86% had the right sign. So rev-vdW-DF2 missed our pass mark (0.2 eV and 25%, with differences under 50% off and 85% right in sign). RPBE met it. Trends between faces are barely tested. No measured case had a halogen, a precursor or a large ligand, or was on Mo or a silicide.", "Against 9 binding energies of H, O and small molecules on Ru, Rh and Ir, derived from measurements, the mean absolute error was 0.33 eV (29% of the mean size) in rev-vdW-DF2, 0.49 (43%) in r²SCAN+rVV10, 0.33 (29%) in optB88-vdW and 0.29 (25%) in RPBE. In rev-vdW-DF2, all of them were too strong. RPBE's error is mostly that of NH₃ and two alkanes, which it binds too weakly or not at all. So rev-vdW-DF2 missed our pass mark (0.2 eV and 25%, with differences under 50% off and 85% right in sign). Trends between faces are barely tested. No measured case had a halogen, a precursor or a large ligand, or was on Mo or a compound."], "this_network": {"fragments": 53, "steps": {"with a saddle": 80, "with no saddle on their lowest proposed path": 5, "with an estimated top": 2, "dropped, since a fragment of theirs falls apart by itself": 1}, "layers": 11}, "how_steps_are_given": "All are for the bare face, and count from reactants that lie apart, so crowding changes them. A rate is the constant times each reactant's coverage, and a landing's is for one site at its dose's pressure. The lists of fastest steps rank only scissions, chosen transfers and desorption, and not additions or most other reverse steps, which may be faster.", "cycle": {"simulation": "rev-vdW-DF2's at 175 °C", "outcome": "self-limited growth, off the film's composition, with solid TiC favoured", "its last cycle's balance for each Ti atom, to two figures, without traces but with side reactions, which an endless supply of gas can make huge": "9.7 Ti(CH3)Cl3(g) + 5 [Al(CH3)2Cl]2(g) + 55000 Al(CH3)2Cl(g) → 0.31 Ti3Al(s) + 0.08 TiAl(s) + 8.7 TiCl4(g) + 28000 Al(CH3)3(g) + 28000 Al(CH3)Cl2(g) + 0.24 AlCl3(g) + 0.11 C2H4(g) + 2.1 C2H2(g) + 3.9 H2(g) + 0.77 CH4(g)", "route": "One closed route along that cycle's net flows, for one unit of Ti3Al. Others run beside it, so its net reaction needn't be the balance. On balance this route takes up no H2.", "net": {"reaction": "12 Ti(CH3)Cl3(g) + 2 Al(CH3)2Cl(g) → Ti3Al(s) + 9 TiCl4(g) + Al(CH3)Cl2(g) + 15/2 C2H2(g) + 15 H2(g)", "electronic energy, and free energy at 200, 300 and 400 °C with each gas at 1 bar, in eV": {"rev-vdW-DF2": [22.8, 10.48, 8.48, 6.46], "r²SCAN+rVV10": [26.04, 13.72, 11.72, 9.7], "optB88-vdW": [22.95, 10.63, 8.63, 6.61], "RPBE": [22.85, 10.53, 8.53, 6.51]}, "by_other_methods": {"about": "Enthalpy at 298 K, partly from measurement. The gases and the solid's free atoms are in each method, in Gaussians, with rev-vdW-DF2's vibrations. It has no spin–orbit coupling, whose lowering of a heavy atom would put deposition further downhill. No rate or simulation uses it. Against the tabulated enthalpies of 12 reductions of gaseous halides and oxides by H₂, the mean absolute error was 0.46 eV (20% of the mean size) in ωB97M-V, 0.55 (23%) in ωB97M(2) and 0.35 (15%) in CCSD(T). So ωB97M-V missed our pass mark (0.5 eV and 15%). On the 26 reactions by which the slabs' methods were checked, the mean absolute error was 0.72 eV (21% of the mean size) in ωB97M-V, 0.85 (25%) in ωB97M(2) and 0.32 (9.4%) in CCSD(T). On the 3 that burn ligands, the mean absolute error was 1.68 eV (2.7% of the mean size) in ωB97M-V, 1.68 (2.7%) in ωB97M(2) and 0.32 (2.1%) in CCSD(T) (on the 1 that gave a value). No scored case had Rh or Ir.", "enthalpy_at_25_°C_eV": {"CCSD(T)": 20.09, "ωB97M-V": 20.38, "ωB97M(2)": 19.65}}}, "doses": [{"dose": "Ti(CH3)Cl3", "sum": "12 Ti(CH3)Cl3(g) → 3 Ti(s) + 9 TiCl4(g) + 6 C2H2(g) + 12 H2(g)", "steps": [{"step": "Ti(CH3)Cl3(g) → Ti(CH3)Cl3*", "times": "12", "rev-vdW-DF2": [-2.25, 0.0, 3.8, 3.8, 3.7], "r²SCAN+rVV10": [-2.34, 0.0, 3.8, 3.8, 3.7], "optB88-vdW": [-2.25, 0.0, 3.8, 3.8, 3.7], "RPBE": [-0.92, 0.0, 3.8, 3.8, 3.7]}, {"step": "Ti(CH3)Cl3* → Ti(CH3)Cl2* + Cl*", "times": "3", "rev-vdW-DF2": [0.4, 0.56, 7.7, 8.7, 9.5], "r²SCAN+rVV10": [0.3, 0.62, 7.0, 8.2, 9.0], "optB88-vdW": [0.39, 0.54, 7.9, 8.9, 9.6], "RPBE": [0.23, 0.4, 9.4, 10.2, 10.7], "bonds_at_the_saddle": "Ti–Cl 4.32 Å", "log10_prefactor": 13.7}, {"step": "Ti(CH3)Cl3* → TiCl3* + CH3*", "times": "9", "rev-vdW-DF2": [0.39, 0.63, 7.5, 8.7, 9.5], "r²SCAN+rVV10": [0.35, 0.59, 7.9, 9.0, 9.8], "optB88-vdW": [0.35, 0.64, 7.5, 8.6, 9.5], "RPBE": [0.13, 0.53, 8.7, 9.6, 10.3], "bonds_at_the_saddle": "Ti–C 3.61 Å", "log10_prefactor": 14.2}, {"step": "Ti(CH3)Cl2* → Ti(CH3)Cl* + Cl*", "times": "3", "note": "Its lowest proposed path had no saddle. Any further barrier is the height of a pose on that path over the lowest one.", "rev-vdW-DF2": [0.36, 0.39, 9.8, 10.6, 11.1], "r²SCAN+rVV10": [0.5, 0.5, 8.4, 9.3, 10.0], "optB88-vdW": [0.37, 0.39, 9.7, 10.5, 11.0], "RPBE": [0.28, 0.33, 10.4, 11.1, 11.6], "log10_prefactor": 14.0}, {"step": "Ti(CH3)Cl* → Ti(CH3)* + Cl*", "times": "3", "rev-vdW-DF2": [0.88, 1.0, 3.1, 4.5], "r²SCAN+rVV10": [0.77, 1.02, 2.1, 4.0, 5.3], "optB88-vdW": [0.87, 1.0, 3.0, 4.5], "RPBE": [0.8, 1.01, 2.1, 4.0, 5.3], "bonds_at_the_saddle": "Ti–Cl 3.29 Å", "log10_prefactor": 12.9}, {"step": "TiCl3* + Cl* → TiCl4*", "times": "9", "rev-vdW-DF2": [-0.41, 0.15, 10.8, 11.0, 11.2], "r²SCAN+rVV10": [-0.31, 0.2, 10.3, 10.7, 10.9], "optB88-vdW": [-0.4, 0.14, 11.0, 11.2, 11.4], "RPBE": [-0.24, 0.17, 10.6, 10.9, 11.1], "bonds_at_the_saddle": "Ti–Cl 4.12 Å", "log10_prefactor": 12.4}, {"step": "TiCl4* → TiCl4(g)", "times": "9", "rev-vdW-DF2": [2.34, 2.34, -6.8, -2.7, 0.2], "r²SCAN+rVV10": [2.47, 2.47, -8.2, -3.8, -0.7], "optB88-vdW": [2.37, 2.37, -7.2, -3.0, 0.0], "RPBE": [1.07, 1.07, 6.7, 8.5, 9.7], "log10_prefactor": 17.9}, {"step": "Ti(CH3)* → Ti(CH2)* + H*", "times": "3", "rev-vdW-DF2": [0.15, 0.76, 5.8, 7.0, 7.8], "r²SCAN+rVV10": [0.23, 1.03, 2.9, 4.6, 5.8], "optB88-vdW": [0.16, 0.79, 5.4, 6.7, 7.6], "RPBE": [0.35, 0.86, 4.8, 6.1, 7.1], "bonds_at_the_saddle": "C–H 1.67 Å", "log10_prefactor": 13.7}, {"step": "Ti(CH2)* → Ti* + CH2*", "times": "3", "rev-vdW-DF2": [0.6, 0.74, 5.2, 6.6, 7.5], "r²SCAN+rVV10": [0.57, 0.72, 5.5, 6.8, 7.7], "optB88-vdW": [0.56, 0.69, 5.7, 7.0, 7.9], "RPBE": [0.61, 0.73, 5.3, 6.7, 7.6], "bonds_at_the_saddle": "Ti–C 4.17 Å", "log10_prefactor": 13.1}, {"step": "CH3* → CH2* + H*", "times": "9", "rev-vdW-DF2": [0.15, 0.98, 3.3, 4.8, 5.8], "r²SCAN+rVV10": [0.12, 0.95, 3.6, 5.0, 6.0], "optB88-vdW": [0.17, 1.08, 2.2, 3.9, 5.1], "RPBE": [0.5, 1.29, 0.0, 2.0, 3.5], "bonds_at_the_saddle": "C–H 1.68 Å", "log10_prefactor": 13.3}, {"step": "CH2* → CH* + H*", "times": "12", "rev-vdW-DF2": [0.23, 0.62, 7.5, 8.5, 9.2], "r²SCAN+rVV10": [0.24, 0.68, 6.9, 7.9, 8.7], "optB88-vdW": [0.27, 0.65, 7.2, 8.2, 8.9], "RPBE": [0.42, 0.71, 6.6, 7.7, 8.5], "bonds_at_the_saddle": "C–H 1.67 Å", "log10_prefactor": 14.0}, {"step": "2 CH* → C2H2*", "times": "6", "rev-vdW-DF2": [-0.17, 0.6, 6.7, 7.8, 8.6], "r²SCAN+rVV10": [-0.13, 0.7, 5.7, 7.0, 7.9], "optB88-vdW": [-0.13, 0.57, 7.0, 8.1, 8.9], "RPBE": [-0.27, 0.48, 8.0, 8.9, 9.5], "bonds_at_the_saddle": "C–C 2.08 Å", "log10_prefactor": 13.1}, {"step": "C2H2* → C2H2(g)", "times": "6", "rev-vdW-DF2": [2.27, 2.27, -6.8, -2.7, 0.2], "r²SCAN+rVV10": [2.4, 2.4, -8.2, -3.8, -0.7], "optB88-vdW": [2.22, 2.22, -6.2, -2.2, 0.6], "RPBE": [1.49, 1.49, 1.6, 4.2, 6.1], "log10_prefactor": 17.3}, {"step": "2 H* → H2*", "times": "12", "note": "Its top is the highest of several saddles.", "rev-vdW-DF2": [0.25, 0.7, 6.2, 7.6, 8.6], "r²SCAN+rVV10": [0.32, 0.78, 5.4, 7.0, 8.1], "optB88-vdW": [0.21, 0.68, 6.4, 7.8, 8.8], "RPBE": [-0.02, 0.54, 7.9, 9.1, 9.9], "bonds_at_the_saddle": "H–H 0.78 Å", "log10_prefactor": 13.8}, {"step": "H2* → H2(g)", "times": "12", "rev-vdW-DF2": [0.05, 0.05, 11.3, 11.2, 11.1], "r²SCAN+rVV10": [0.05, 0.05, 11.3, 11.2, 11.2], "optB88-vdW": [0.06, 0.06, 11.1, 11.1, 11.0], "RPBE": [-0.01, 0.0, 11.9, 11.8, 11.6], "log10_prefactor": 11.7}, {"step": "Ti* → Ti(s)", "times": "3", "reaction_energy_eV": {"rev-vdW-DF2": -0.8, "r²SCAN+rVV10": -0.58, "optB88-vdW": -0.79, "RPBE": -0.67}}]}, {"dose": "Al(CH3)2Cl", "sum": "3 Ti(s) + 2 Al(CH3)2Cl(g) → Ti3Al(s) + Al(CH3)Cl2(g) + 3/2 C2H2(g) + 3 H2(g)", "steps": [{"step": "Al(CH3)2Cl(g) → Al(CH3)2Cl*", "times": "2", "rev-vdW-DF2": [-1.05, 0.0, 4.7, 4.9, 4.8], "r²SCAN+rVV10": [-1.09, 0.0, 4.0, 4.8, 4.8], "optB88-vdW": [-1.03, 0.0, 4.5, 4.9, 4.8], "RPBE": [-0.18, 0.0, 2.1, 2.0, 1.9]}, {"step": "Al(CH3)2Cl* → Al(CH3)Cl* + CH3*", "times": "2", "note": "Its lowest proposed path had no saddle. Any further barrier is the height of a pose on that path over the lowest one.", "rev-vdW-DF2": [-0.24, 0.0, 13.0, 13.1, 13.1], "r²SCAN+rVV10": [-0.27, 0.0, 13.0, 13.1, 13.1], "optB88-vdW": [-0.25, 0.0, 13.0, 13.1, 13.1], "RPBE": [-0.39, 0.0, 13.0, 13.1, 13.1], "log10_prefactor": 13.1}, {"step": "CH3* → CH2* + H*", "times": "3", "values": "as above"}, {"step": "CH2* → CH* + H*", "times": "3", "values": "as above"}, {"step": "2 CH* → C2H2*", "times": "3/2", "values": "as above"}, {"step": "C2H2* → C2H2(g)", "times": "3/2", "values": "as above"}, {"step": "2 H* → H2*", "times": "3", "values": "as above"}, {"step": "H2* → H2(g)", "times": "3", "values": "as above"}, {"step": "Al(CH3)Cl2* → AlCl2* + CH3*", "rev-vdW-DF2": [0.38, 0.38, 8.6, 9.2, 9.6], "r²SCAN+rVV10": [0.44, 0.44, 8.6, 9.2, 9.7], "optB88-vdW": [0.38, 0.38, 8.4, 9.1, 9.5], "RPBE": [0.28, 0.37, 8.3, 9.0, 9.5], "bonds_at_the_saddle": "Al–C 2.65 Å", "log10_prefactor": 12.6}, {"step": "AlCl2* → AlCl* + Cl*", "rev-vdW-DF2": [0.34, 0.36, 8.8, 9.5, 10.0], "r²SCAN+rVV10": [0.35, 0.4, 8.5, 9.2, 9.7], "optB88-vdW": [0.34, 0.36, 8.9, 9.5, 10.0], "RPBE": [0.27, 0.33, 9.1, 9.8, 10.2], "bonds_at_the_saddle": "Al–Cl 3.19 Å", "log10_prefactor": 12.7}, {"step": "AlCl* → Al* + Cl*", "rev-vdW-DF2": [0.28, 0.68, 5.3, 6.5, 7.4], "r²SCAN+rVV10": [0.35, 0.83, 3.6, 5.2, 6.3], "optB88-vdW": [0.28, 0.67, 5.4, 6.6, 7.5], "RPBE": [0.33, 0.73, 4.8, 6.1, 7.1], "bonds_at_the_saddle": "Al–Cl 2.77 Å", "log10_prefactor": 12.5}, {"step": "Al(CH3)Cl* + Cl* → Al(CH3)Cl2*", "times": "2", "rev-vdW-DF2": [-0.22, 0.01, 12.3, 12.3, 12.3], "r²SCAN+rVV10": [-0.23, 0.03, 12.1, 12.1, 12.2], "optB88-vdW": [-0.23, 0.0, 12.4, 12.4, 12.4], "RPBE": [-0.14, 0.07, 11.6, 11.8, 11.9], "bonds_at_the_saddle": "Al–Cl 3.28 Å", "log10_prefactor": 12.4}, {"step": "Al(CH3)Cl2* → Al(CH3)Cl2(g)", "rev-vdW-DF2": [1.77, 1.77, -1.2, 1.9, 4.1], "r²SCAN+rVV10": [1.87, 1.87, -2.3, 1.0, 3.3], "optB88-vdW": [1.76, 1.76, -1.0, 2.0, 4.2], "RPBE": [0.94, 0.94, 7.7, 9.3, 10.3], "log10_prefactor": 17.5}, {"step": "3 Ti(s) + Al* → Ti3Al(s)", "reaction_energy_eV": {"rev-vdW-DF2": -1.16, "r²SCAN+rVV10": -1.32, "optB88-vdW": -1.14, "RPBE": -1.13}}]}]}, "competing_reactions": {"fastest_steps_of_each_reactant_and_ligand": {"Ti(CH3)Cl3*": [{"step": "Ti(CH3)Cl3* → Ti(CH3)Cl2* + Cl*", "values": "as above"}, {"step": "Ti(CH3)Cl3* → TiCl3* + CH3*", "values": "as above"}, {"step": "Ti(CH3)Cl3* + Al(CH3)2* → Al(CH3)2Cl* + Ti(CH3)Cl2*", "note": "In DFT further bonds parted beyond its top.", "rev-vdW-DF2": [0.45, 0.45, 7.5, 8.3, 8.9], "r²SCAN+rVV10": [0.4, 0.4, 8.5, 9.2, 9.6], "optB88-vdW": [0.45, 0.45, 7.4, 8.3, 8.8], "RPBE": [0.39, 0.56, 6.2, 7.2, 7.9], "bonds_at_the_saddle": "Ti–Cl 3.35 Å, Al–Cl 2.38 Å", "log10_prefactor": 12.3}, {"step": "Ti(CH3)Cl3* → Ti(CH3)Cl3(g)", "rev-vdW-DF2": [2.25, 2.25, -4.4, -0.4, 2.3], "r²SCAN+rVV10": [2.34, 2.34, -5.4, -1.2, 1.7], "optB88-vdW": [2.25, 2.25, -4.5, -0.5, 2.3], "RPBE": [0.92, 0.92, 9.7, 11.2, 12.3], "log10_prefactor": 19.3}], "Al(CH3)2Cl*": [{"step": "Al(CH3)2Cl* → Al(CH3)Cl* + CH3*", "values": "as above"}, {"step": "Al(CH3)2Cl* → Al(CH3)2* + Cl*", "note": "Its top isn't a converged saddle, but is held where a learned potential's was.", "rev-vdW-DF2": [-0.05, 0.0, 13.0, 12.9, 12.8], "r²SCAN+rVV10": [-0.1, 0.0, 13.0, 13.1, 13.1], "optB88-vdW": [-0.05, 0.0, 12.8, 12.7, 12.7], "RPBE": [-0.16, 0.0, 13.0, 13.0, 12.9], "log10_prefactor": 12.9}, {"step": "Al(CH3)2Cl* → Al(CH3)2Cl(g)", "rev-vdW-DF2": [1.05, 1.05, 6.6, 8.4, 9.6], "r²SCAN+rVV10": [1.09, 1.09, 6.1, 8.0, 9.3], "optB88-vdW": [1.03, 1.03, 6.8, 8.5, 9.7], "RPBE": [0.18, 0.18, 13.0, 13.1, 13.1], "log10_prefactor": 17.6}], "H2*": [{"step": "H2* → H2(g)", "values": "as above"}, {"step": "H2* → 2 H*", "note": "Its top is the highest of several saddles.", "rev-vdW-DF2": [-0.25, 0.45, 5.3, 6.2, 6.7], "r²SCAN+rVV10": [-0.32, 0.46, 5.3, 6.2, 6.7], "optB88-vdW": [-0.21, 0.47, 5.2, 6.0, 6.6], "RPBE": [0.02, 0.55, 4.3, 5.3, 6.0], "bonds_at_the_saddle": "H–H 0.78 Å", "log10_prefactor": 10.2}, {"step": "H2* + Cl* → HCl* + H*", "note": "Its top is the highest of several saddles.", "rev-vdW-DF2": [1.07, 1.28, -3.1, -0.9, 0.6], "r²SCAN+rVV10": [1.09, 1.31, -3.4, -1.2, 0.4], "optB88-vdW": [1.15, 1.38, -4.1, -1.8, -0.1], "RPBE": [1.1, 1.41, -4.5, -2.1, -0.4], "bonds_at_the_saddle": "H–H 1.30 Å, H–Cl 1.42 Å", "log10_prefactor": 10.3}], "CH3*": [{"step": "CH3* → CH2* + H*", "values": "as above"}, {"step": "CH3* → CH3(g)", "rev-vdW-DF2": [1.94, 1.94, -4.3, -0.9, 1.4], "r²SCAN+rVV10": [1.76, 1.76, -2.4, 0.7, 2.8], "optB88-vdW": [1.95, 1.95, -4.4, -1.0, 1.3], "RPBE": [1.61, 1.61, -0.8, 2.0, 3.9], "log10_prefactor": 16.1}]}, "the_precursor_alone": {"gases_given_off_less_taken_up_per_nm2": {"Ti(CH3)Cl3(g)": -1200, "H2(g)": 1200, "TiCl4(g)": 900, "C2H2(g)": 600, "TiCl3(g)": 43, "CH3(g)": 28, "CH4(g)": 1.5}, "left_on_each_nm2": {"C*": 10, "C2*": 0.43, "Ti*": 0.25}, "one_of_its_routes": "Ti(CH3)Cl3(g) → 1/4 Ti(s) + 3/4 TiCl4(g) + 1/2 C2H2(g) + H2(g)", "steps": [{"step": "Ti(CH3)Cl3(g) → Ti(CH3)Cl3*", "values": "as above"}, {"step": "Ti(CH3)Cl3* → Ti(CH3)Cl2* + Cl*", "times": "1/4", "values": "as above"}, {"step": "Ti(CH3)Cl3* → TiCl3* + CH3*", "times": "3/4", "values": "as above"}, {"step": "Ti(CH3)Cl2* → TiCl2* + CH3*", "times": "1/4", "rev-vdW-DF2": [0.28, 0.53, 8.1, 9.1, 9.8], "r²SCAN+rVV10": [0.35, 0.56, 7.8, 8.8, 9.6], "optB88-vdW": [0.24, 0.52, 8.2, 9.1, 9.8], "RPBE": [0.08, 0.44, 9.1, 9.9, 10.4], "bonds_at_the_saddle": "Ti–C 3.67 Å", "log10_prefactor": 13.7}, {"step": "TiCl2* → TiCl* + Cl*", "times": "1/4", "rev-vdW-DF2": [0.64, 0.84, 4.1, 5.6, 6.7], "r²SCAN+rVV10": [0.57, 0.79, 4.5, 6.0, 7.0], "optB88-vdW": [0.64, 0.84, 4.1, 5.6, 6.7], "RPBE": [0.4, 0.66, 5.9, 7.2, 8.0], "bonds_at_the_saddle": "Ti–Cl 3.15 Å", "log10_prefactor": 13.0}, {"step": "TiCl* → Ti* + Cl*", "times": "1/4", "rev-vdW-DF2": [0.92, 0.99, 1.9, 3.7, 5.0], "r²SCAN+rVV10": [1.03, 0.5, 2.6, 4.0], "optB88-vdW": [0.92, 0.97, 2.1, 3.9, 5.2], "RPBE": [1.07, 1.11, 0.6, 2.7, 4.1], "bonds_at_the_saddle": "Ti–Cl 3.93 Å", "log10_prefactor": 12.4}, {"step": "TiCl3* + Cl* → TiCl4*", "times": "3/4", "values": "as above"}, {"step": "TiCl4* → TiCl4(g)", "times": "3/4", "values": "as above"}, {"step": "CH3* → CH2* + H*", "values": "as above"}, {"step": "CH2* → CH* + H*", "values": "as above"}, {"step": "2 CH* → C2H2*", "times": "1/2", "values": "as above"}, {"step": "C2H2* → C2H2(g)", "times": "1/2", "values": "as above"}, {"step": "2 H* → H2*", "values": "as above"}, {"step": "H2* → H2(g)", "values": "as above"}, {"step": "Ti* → Ti(s)", "times": "1/4", "values": "as above"}]}, "by_thermodynamics": {"Ti(CH3)Cl3": {"reaction": "3/13 Al3Ti(s) + Ti(CH3)Cl3(g) → 9/13 AlCl3(s) + TiC(s) + 3/13 TiCl4(g) + 3/2 H2(g)", "electronic energy, and free energy at 200, 300 and 400 °C with each gas at 1 bar, in eV": {"rev-vdW-DF2": [-1.64, -1.83, -1.82, -1.82], "r²SCAN+rVV10": [-1.63, -1.82, -1.81, -1.81], "optB88-vdW": [-1.78, -1.97, -1.97, -1.96], "RPBE": [-0.28, -0.47, -0.46, -0.46]}}, "Al(CH3)2Cl": {"reaction": "2 Al3Ti(s) + Al(CH3)2Cl(g) → 1/3 AlCl3(s) + 2 TiC(s) + 20/3 Al(s) + 3 H2(g)", "electronic energy, and free energy at 200, 300 and 400 °C with each gas at 1 bar, in eV": {"rev-vdW-DF2": [-0.1, -1.39, -1.55, -1.71], "r²SCAN+rVV10": [0.02, -1.27, -1.43, -1.59], "optB88-vdW": [-0.08, -1.37, -1.53, -1.69], "RPBE": [1.24, -0.05, -0.2, -0.37]}}, "H2": "none"}, "decomposition_in_the_gas": {"method": "Single points in Gaussian bases in our DFT code, on PBE0-D3(BJ) structures, for the single steps that a search with the learned potential OrbMol-v2 found likeliest. Saddles have transition-state theory's rates, and bonds that break without one a ceiling, from rejoining at every collision. Surfaces, chains and routes of several steps aren't counted, and can be far faster. Against 5 measured rates of silanes' and aluminium alkyls' eliminations at high pressure, the rates were off by a mean factor of 18.1 in ωB97M-V, 19.8 in PBE0-D3(BJ) and 86.0 in r²SCAN-D4. So ωB97M-V missed our pass mark (tenfold, with differences under 50% off and 85% right in sign). No transition metal's rate was checked, nor the slowing at low pressure. These rates aren't in the simulation.", "Ti(CH3)Cl3": {"fastest_at_400_°C": "Ti(CH3)Cl3 → TiCl3 + CH3", "log10 of a ceiling on the calculated channels' forward rate per second at 200, 300 and 400 °C": {"ωB97M-V": [-5.4, -1.9, 0.3], "PBE0-D3(BJ)": [-5.9, -2.3, 0.0], "r²SCAN-D4": [-7.2, -3.2, -0.7], "ωB97M(2)": [-7.0, -3.1, -0.6], "CCSD(T)": [-7.2, -3.2, -0.7]}}, "Al(CH3)2Cl": {"fastest_at_400_°C": "Al(CH3)2Cl → Al(CH3)Cl + CH3", "doubts": ["Some of these results are doubtful; see the notes after them."], "log10 of a ceiling on the calculated channels' forward rate per second at 200, 300 and 400 °C": {"ωB97M-V": [-21.8, -14.8, -9.9], "PBE0-D3(BJ)": [-19.4, -12.7, -8.2], "r²SCAN-D4": [-18.0, -11.5, -7.2], "ωB97M(2)": [-21.3, -14.4, -9.6], "CCSD(T)": [-20.6, -13.8, -9.1]}, "notes_on_the_results": {"doubts": ["The splitting of Al2(CH3)4Cl2 isn't counted as decomposition. The total lacks their reactions with each other, and the oligomers' own channels."]}}, "H2": {"fastest_at_400_°C": "H2 → 2 H", "log10 of a ceiling on the calculated channels' forward rate per second at 200, 300 and 400 °C": {"ωB97M-V": [-39.8, -31.6, -25.8], "PBE0-D3(BJ)": [-38.0, -30.1, -24.5], "r²SCAN-D4": [-39.4, -31.3, -25.6], "ωB97M(2)": [-39.8, -31.6, -25.8], "CCSD(T)": [-40.2, -31.9, -26.1]}}}}, "simulated_growth": {"about": "Simulated every 25 °C. Growth is the metal's atoms a nm² in the last cycle, and counts from 0.15. That deposit may then still be changing, by tenfold or more. What one reactant deposits otherwise is named at about that share, and etching is a net loss of the metal. Such rates assume an endless supply of gas. Self-limited growth needn't be saturated, since the cycle may clear the residues that stop a reactant by itself. A window is where growth is self-limited, the metal's share of the deposit is within 9 at.% of the film's, the precursor doesn't go on depositing with its residues, and no foreign solid is named. One is named only if it's favoured at the end of every dose (in unlimited growth, of the precursor's), among the elements and the incomplete set of compounds, nearly all binary, that were calculated. The face also has to hold over one atom a nm² of each of its foreign elements, even if only in whole ligands, so a solid may be favoured within a window too. Of several, the one that gains most for each of its atoms is named, though another may be more stable. The precursor's part of a deposit is its metal, and that co-reactant's is all the rest. A rise from one length to the next is steep if each usual dose's length adds over 0.15 atoms a nm², and over a quarter of the usual growth. Growth doesn't count as self-limited where that part passes 45 atoms a nm² (80 for the precursor on a metal, with a co-reactant of Si or B, or with one of Al or Zn where the precursor alone deposits under 0.15) with or after a steep rise, even if it then levels off. Where the hundredfold dose gave under 45, but over 13.5 and over 22.5 times the usual growth, a dose 1,000 times as long was run too, which counts only if its own rise is steep. All those runs start from the clean face, which a longer dose can poison sooner, so a rise can be missed. All four functionals put every checked deposition from a halide, a carbonyl or RuO4 too far uphill, by about half of its enthalpy's mean size, so a lack of growth, or etching, may be false even where they agree.", "doubt": "Any metal from the precursor by itself grows at this compound face's rates, though it would soon cover the face, so such growth may be false. The precursor's carbon has no sink in the model's main runs, so any that stays shuts the face, and limits the growth by assumption. A lack of deposition by the precursor alone, or a window's upper end, is therefore no sign that it's stable. In the other limit, if its carbon can also become graphite with no barrier, which may be too easy, the precursor alone first goes on depositing at 125 °C in rev-vdW-DF2. That rate is an upper bound, and the pressure can be several powers of ten off, so any etching, onset or end of growth there is unsure. In rev-vdW-DF2 at 225 to 275 °C a dose converts or removes nearly all of the main solid in the one layer within reach, so with a deeper reach it might go on. Near or below the simulated amounts of C*, DFT's layers rebuild the face or react, so their saturation is unsure, and a real face may go on reacting.", "rev-vdW-DF2": {"Ti in a cycle": [0.012, 0.19, 1.7, 8.1, 28, 89, 240], "Al in a cycle": [-0.0095, 0.063, 0.96, 9.7, 54, 200, 680], "Ti from the precursor alone, with no sink for its carbon": [0.013, 0.028, 0.34, 4.6, 27, 100, 300], "the same if its residues can form solids": [0.027, 0.037, 0.57, 7.0, 38, 150, 460], "Ti from the precursor alone, if its residues can form solids, and its carbon graphite, with no barrier": [0.047, 1.9, 15, 110, 520, 1900, 6000], "atoms a nm² in a cycle with longer doses of Ti(CH3)Cl3": {"175 °C": {"times as long": [1, 10, 100], "Ti": [0.67, 1.6, 9.4], "Al": [0.26, 0.61, 2.0]}, "200 °C": {"times as long": [1, 10, 100, 1000], "Ti": [1.7, 5.0, 42, 420], "Al": [0.96, 2.4, 6.2, 6.1]}}, "atoms a nm² in a cycle with longer doses of Al(CH3)2Cl": {"175 °C": {"times as long": [1, 10, 100], "Ti": [0.67, 1.9, 3.6], "Al": [0.26, 1.5, 5.4]}, "200 °C": {"times as long": [1, 10, 100], "Ti": [1.7, 4.5, 6.6], "Al": [0.96, 5.3, 13]}}, "still_changing_in_the_last_cycle": "75 °C", "earlier_cycles_that_did_grow_where_the_last_doesn't,_if_ten_or_more": {"125 °C": 19}, "C left in broken ligands by its first dose": [0.76, 7.3, 12, 12, 12, 11, 11], "at_125_°C_where_the_cycles_give_no_growth": {"left_on_each_nm2": {"C*": 5.3, "C2H2*": 3.2, "AlCl3*": 1.2, "Al(CH3)Cl2*": 0.89}, "most_limiting_step": "CH2CH* + H* → C2H4*, in the dose and purge of H2. Its barrier on the bare face is 0.75 eV. Made ten times faster both ways, it raises the growth a few cycles later from 0.026 to 0.099, the most of 29 tried that pile up no residue."}}, "r²SCAN+rVV10": {"°C": [100, 150, 200, 250, 300, 350, 400], "Ti in a cycle": [0, 0.063, 0.46, 4.7, 18, 63, 160], "Al in a cycle": [0, 0.1, 0.46, 6.3, 44, 190, 540], "Ti from the precursor alone, with no sink for its carbon": [0.022, 0.0059, 0.063, 2.4, 20, 91, 250], "the same if its residues can form solids": [0.024, 0.01, 0.13, 3.1, 25, 110, 400], "Ti from the precursor alone, if its residues can form solids, and its carbon graphite, with no barrier": [0.025, 0.38, 3.1, 25, 160, 720, 2500], "atoms from Al(CH3)2Cl alone, in one dose after a long exposure of the clean face": [0, 0, 0, 0, 0, 3.5, 110], "atoms a nm² in a cycle with longer doses of Ti(CH3)Cl3": {"200 °C": {"times as long": [1, 10, 100, 1000], "Ti": [0.46, 2.4, 15, 170], "Al": [0.46, 1.0, 4.1, 4.1]}, "225 °C": {"times as long": [1, 10, 100], "Ti": [1.9, 7.8, 69], "Al": [1.9, 4.6, 16]}}, "atoms a nm² in a cycle with longer doses of Al(CH3)2Cl": {"200 °C": {"times as long": [1, 10, 100], "Ti": [0.46, 1.2, 3.3], "Al": [0.46, 1.7, 7.6]}, "225 °C": {"times as long": [1, 10, 100], "Ti": [1.9, 4.8, 6.8], "Al": [1.9, 9.6, 20]}}, "C left in broken ligands by its first dose": [0.22, 2.6, 9.6, 13, 13, 12, 11], "at_175_°C_where_the_cycles_give_no_growth": {"left_on_each_nm2": {"C*": 1.9, "TiCl2*": 0.75, "C2H2*": 0.73, "TiCl3*": 0.52}, "most_limiting_step": "TiCl4* → TiCl4(g), in the dose and purge of Ti(CH3)Cl3. Its barrier on the bare face is 2.47 eV. Made ten times faster both ways, it raises the growth a few cycles later from 0.1 to 0.31, the most of 27 tried that pile up no residue."}}, "optB88-vdW": {"°C": [100, 150, 200, 250, 300, 350, 400], "Ti in a cycle": [0.014, 0, 0.066, 0.27, 1.9, 3.3, 5.4], "Al in a cycle": [0.0065, 0, 0.033, 0.14, 1.5, 4.1, 11], "Ti from the precursor alone, with no sink for its carbon": [0.02, 0, 0, 0.026, 0.35, 1.4, 3.2], "the same if its residues can form solids": [0.024, 0, 0, 0.069, 0.84, 3.8, 12], "Ti from the precursor alone, if its residues can form solids, and its carbon graphite, with no barrier": [0.065, 1.2, 6.9, 54, 290, 1200, 3800], "atoms a nm² in a cycle with longer doses of Ti(CH3)Cl3": {"275 °C": {"times as long": [1, 10, 100], "Ti": [0.74, 1.5, 11], "Al": [0.43, 0.83, 4.7]}, "300 °C": {"times as long": [1, 10, 100], "Ti": [1.9, 3.5, 30], "Al": [1.5, 2.5, 13]}}, "atoms a nm² in a cycle with longer doses of Al(CH3)2Cl": {"275 °C": {"times as long": [1, 10, 100], "Ti": [0.74, 2.9, 4.9], "Al": [0.43, 3.4, 9.7]}}, "still_changing_in_the_last_cycle": "100 to 125 °C", "earlier_cycles_that_did_grow_where_the_last_doesn't,_if_ten_or_more": {"125 °C": 10}, "C left in broken ligands by its first dose": [0.14, 4.5, 12, 12, 12, 12, 12], "at_225_°C_where_the_cycles_give_no_growth": {"left_on_each_nm2": {"C*": 12}, "most_limiting_step": "C2H2* → C2H2(g), in the dose and purge of Al(CH3)2Cl. Its barrier on the bare face is 2.22 eV. Made ten times faster both ways, it raises the growth a few cycles later from 0.12 to 0.53, the most of 31 tried that pile up no residue."}}, "RPBE": {"°C": [100, 150, 200, 250, 300, 350, 400], "Ti in a cycle": [0.032, 0.18, 1.8, 8.2, 26, 52, 62], "Al in a cycle": [0.032, 0.2, 2.1, 10, 31, 97, 180], "Ti from the precursor alone, with no sink for its carbon": [0.015, 0.41, 3.4, 18, 47, 76, 68], "the same if its residues can form solids": [0.011, 0.47, 4.4, 18, 70, 220, 510], "Ti from the precursor alone, if its residues can form solids, and its carbon graphite, with no barrier": [0.011, 0.5, 4.5, 19, 67, 210, 480], "still_changing_in_the_last_cycle": "50 and 100 °C", "C left in broken ligands by its first dose": [0.14, 0.48, 0.077, 0.18, 0.34, 0.15, 0.11], "at_125_°C_where_the_cycles_give_no_growth": {"left_on_each_nm2": {"C2*": 1.4, "C*": 0.58, "Al(CH3)*": 0.35, "CH2C*": 0.14}}}, "rev-vdW-DF2, if every adsorbate crowds every other": {"50 °C": "no growth of Al3Ti", "75 to 150 °C": "no growth of Al3Ti, with solid TiC favoured", "175 to 375 °C": "unlimited growth, off the film's composition, with solid TiC favoured", "400 to 650 °C": "unlimited growth, with solid TiC favoured; the precursor by itself deposits more if its residues can form TiC"}, "rev-vdW-DF2, if a metal atom can join or leave the film with one halogen, as at a kink": {"50 to 125 °C": "no growth of Al3Ti, with solid TiC favoured", "150 °C": "unlimited growth, off the film's composition, with solid TiC favoured; a dose converts or removes nearly all of the main solid within reach, so the amounts may depend on that assumed depth", "175 °C": "unlimited growth, off the film's composition, with solid TiC favoured; a dose converts or removes nearly all of the main solid within reach, so the amounts may depend on that assumed depth; the precursor by itself deposits more if its residues can form TiC", "200 °C": "unlimited growth, off the film's composition, with solid TiC favoured; the precursor by itself deposits more if its residues can form TiC", "225 to 650 °C": "unlimited growth, with solid TiC favoured; the precursor by itself deposits more if its residues can form TiC"}}, "one_simulated_cycle": {"about": "Cycle 10 of rev-vdW-DF2's simulation at 175 °C, on each nm². Only the largest amounts are given.", "doses": [{"dose": "Ti(CH3)Cl3", "gases_given_off_less_taken_up": {"Ti(CH3)Cl3(g)": -6.5, "TiCl4(g)": 5.6, "H2(g)": 3.7, "Al(CH3)3(g)": 1.1, "CH4(g)": 0.51, "C2H2(g)": 0.25, "Al(CH3)2Cl(g)": 0.035}, "left_after_its_purge": {"C*": 11, "C2H2*": 0.47, "CH2C*": 0.098}, "change_in_solids": {"TiAl(s)": -0.87, "Ti(s)": 0.78, "Ti3Al(s)": 0.41}}, {"dose": "Al(CH3)2Cl", "gases_given_off_less_taken_up": {"Al(CH3)2Cl(g)": -37000, "Al(CH3)3(g)": 18000, "Al(CH3)Cl2(g)": 18000, "[Al(CH3)2Cl]2(g)": -3.4, "H2(g)": 2.1, "C2H2(g)": 0.96, "AlCl3(g)": 0.16}, "left_after_its_purge": {"C*": 11, "AlCl3*": 1.5, "C2H2*": 0.18, "AlCl2*": 0.12, "Al(CH3)Cl2*": 0.074}, "change_in_solids": {"Ti(s)": -0.78, "TiAl(s)": 0.43, "Ti3Al(s)": 0.12}}, {"dose": "H2", "gases_given_off_less_taken_up": {"H2(g)": -3.2, "Al(CH3)2Cl(g)": 0.63, "Al(CH3)Cl2(g)": 0.19, "C2H2(g)": 0.19, "TiCl4(g)": 0.18, "C2H4(g)": 0.065, "Ti(CH3)Cl3(g)": 0.015}, "left_after_its_purge": {"C*": 7.9, "C2H2*": 0.71, "AlCl3*": 0.54, "TiCl4*": 0.28, "CH2C*": 0.15, "AlCl2*": 0.078}, "change_in_solids": {"TiAl(s)": 0.49, "Ti3Al(s)": -0.32}}]}, "simulated_window_up_to_400_°C": {"rev-vdW-DF2": "none", "r²SCAN+rVV10": "none", "optB88-vdW": "none", "RPBE": "none", "agreement": "No functional has one.", "rev-vdW-DF2, if every adsorbate crowds every other": "none", "rev-vdW-DF2, if a metal atom can join or leave the film with one halogen, as at a kink": "none", "self-limited growth, without the window's other conditions": {"rev-vdW-DF2": "150 to 175 °C", "r²SCAN+rVV10": "none", "optB88-vdW": "250 to 300 °C", "RPBE": "none"}}}